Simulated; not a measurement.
{"series": "Co adatoms on Cu(111), with a quarter monolayer of an adsorbate", "what_changes": "the adsorbate", "about": "These values are gathered from the members' own records, and the series may have further members that aren't given here. A pair of members is compared in the methods that have both. The methods disagree on it if two put it in opposite orders, each by more than any stated margin, and it's otherwise too close to tell if one is within that margin. Signs are counted likewise. A percentage is null where the mean size is within the margin. Agreement between methods doesn't show that they're right.", "quantities": [{"quantity": "barrier for hopping, in the easiest direction, in eV", "methods_and_checks": [{"for": ["none"], "about": "Plane-wave PAW in the DFT code. Sites and paths were searched on a learned potential that was corrected to each member's first method, and were converged in every semilocal one, while any hybrid's values are single points. A barrier for hopping is the highest saddle on the lowest route that was found from the adatom's lowest site to a copy of it, less that site's energy. On flat faces, mostly of metals, r²SCAN+rVV10's barriers have a median error of 26% against 87 measurements, which misses our mark of 20%."}, {"for": ["S", "Cl", "I"], "about": "Plane-wave PAW in the DFT code. Sites and paths were searched on a learned potential that was corrected to each member's first method, and were converged in every semilocal one, while any hybrid's values are single points. A barrier for hopping is the highest saddle on the lowest route that was found from the adatom's lowest site to a copy of it, less that site's energy. On flat faces, mostly of metals, r²SCAN+rVV10's barriers have a median error of 26% against 87 measurements, which misses our mark of 20%. No strained, capped, alloyed or partly covered metal was among them."}], "members": [{"member": "none", "r²SCAN+rVV10": 0.037, "PBEsol": 0.05, "RPBE": 0.042}, {"member": "S", "r²SCAN+rVV10": 0.493, "PBEsol": 0.688, "RPBE": 0.597}, {"member": "Cl", "note": "Its own record lists a doubt. In r²SCAN+rVV10 and PBEsol its slab has a lower, reconstructed top layer, from which any adsorption energy counts.", "r²SCAN+rVV10": 0.179, "PBEsol": 0.222, "RPBE": 0.217}, {"member": "I", "note": "Its own record lists a doubt. In r²SCAN+rVV10 its slab has a lower, reconstructed top layer, from which any adsorption energy counts.", "r²SCAN+rVV10": 0.178, "PBEsol": 0.278, "RPBE": 0.124}], "agreement": {"margin": 0.02, "all methods": {"on_each_member's_sign": {"agree": 4, "disagree": 0}, "on_each_pair's_order": {"agree": 5, "disagree": 1}}, "PBEsol against r²SCAN+rVV10": {"on_each_member's_sign": {"agree": 4, "disagree": 0}, "on_each_pair's_order": {"agree": 5, "disagree": 0, "too_close_to_tell": 1}, "mean_difference": 0.0877, "mean_absolute_difference_as_percent_of_the_mean_size": 39.6, "mean_absolute_difference_in_changes_between_members_as_percent_of_their_mean_size": 44.0}, "RPBE against r²SCAN+rVV10": {"on_each_member's_sign": {"agree": 4, "disagree": 0}, "on_each_pair's_order": {"agree": 5, "disagree": 0, "too_close_to_tell": 1}, "mean_difference": 0.0232, "mean_absolute_difference_as_percent_of_the_mean_size": 22.7, "mean_absolute_difference_in_changes_between_members_as_percent_of_their_mean_size": 37.0}}}, {"quantity": "adsorption energy, in eV", "methods_and_checks": ["Plane-wave PAW in the DFT code. Sites and paths were searched on a learned potential that was corrected to each member's first method, and were converged in every semilocal one, while any hybrid's values are single points. An adsorption energy is from the clean slab and the free atom, and is negative where the atom binds. Against 26 measured adsorption energies of metal atoms, nearly all on metals, r²SCAN+rVV10's median error is 26% (0.53 eV; always guessing the measured median gives 15%), and it binds too strongly in 21. That misses our mark of 10%."], "members": [{"member": "none", "r²SCAN+rVV10": -3.142, "PBEsol": -3.315, "RPBE": -2.401}, {"member": "N", "note": "Its own record lists a doubt, and the adatom is only metastable on the surface. A rearranged structure has an adsorption energy of -5.55 eV in r²SCAN+rVV10.", "r²SCAN+rVV10": -5.219, "PBEsol": -6.066, "RPBE": -4.663}, {"member": "O", "note": "Its own record lists a doubt, and the adatom is only metastable on the surface.", "r²SCAN+rVV10": -4.472, "PBEsol": -4.95, "RPBE": -3.745}, {"member": "S", "r²SCAN+rVV10": -4.298, "PBEsol": -4.912, "RPBE": -3.491}, {"member": "Cl", "note": "Its own record lists a doubt. In r²SCAN+rVV10 and PBEsol its slab has a lower, reconstructed top layer, from which any adsorption energy counts.", "r²SCAN+rVV10": -3.898, "PBEsol": -4.333, "RPBE": -3.364}, {"member": "I", "note": "Its own record lists a doubt. In r²SCAN+rVV10 its slab has a lower, reconstructed top layer, from which any adsorption energy counts.", "r²SCAN+rVV10": -3.77, "PBEsol": -4.274, "RPBE": -3.026}], "agreement": {"margin": 0.02, "all methods": {"on_each_member's_sign": {"agree": 6, "disagree": 0}, "on_each_pair's_order": {"agree": 15, "disagree": 0}}, "PBEsol against r²SCAN+rVV10": {"on_each_member's_sign": {"agree": 6, "disagree": 0}, "on_each_pair's_order": {"agree": 15, "disagree": 0}, "mean_difference": -0.508, "mean_absolute_difference_as_percent_of_the_mean_size": 12.3, "mean_absolute_difference_in_changes_between_members_as_percent_of_their_mean_size": 30.5}, "RPBE against r²SCAN+rVV10": {"on_each_member's_sign": {"agree": 6, "disagree": 0}, "on_each_pair's_order": {"agree": 15, "disagree": 0}, "mean_difference": 0.685, "mean_absolute_difference_as_percent_of_the_mean_size": 16.6, "mean_absolute_difference_in_changes_between_members_as_percent_of_their_mean_size": 15.1}}}]}